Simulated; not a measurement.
{"formula": "BaCuSF", "space_group": "P4/nmm", "property": "point defect", "of": {"defect": "Pm on Cu's site"}, "method": {"name": "DD-RSH-CAM supercell at one k-point, with the atoms held where r²SCAN left them after a search in PBEsol, and corrected for its size, with the 4f electrons of Pm held in the core, as many as Pm³⁺ has", "program": "VASP 6.6.1, with our DFT code for the band gap and the permittivities, and pydefect 0.10.1 for the correction", "known_error": "This sort of defect wasn't checked systematically, but donors' levels deeper than 0.1 eV were 0.4 eV from measured ones on average, and anion vacancies' 0.2 eV; any level at which the 4f shell of Pm gains or loses an electron is missing, and so is any charge that needs one."}, "notes": ["Charges from +2 to −4 were calculated, in a supercell of 64 atoms whose images lie 11.6 Å apart. There, at one mean-value k-point, away from Γ, VASP relaxed 32 defect structures with PBEsol, and then, with r²SCAN, the best at each charge that the defect held. A relaxation stops, often at its first step in the second functional, once it is predicted to gain under 4 meV more in the first or 8 meV in the second, and that gain is counted. One that runs out of steps may have up to 50 meV left. The size correction (after Kumagai and Oba) uses a static permittivity of 12.2 to 14.0 by axis.", "The 4f electrons of Pm are held in the core, so any band edge, level or trapping that they would bring is left out.", "Only the nearest neighbours are listed, so longer bonds may be left out.", "The remaining notes are on the crystal's structure and ground state.", "r²SCAN puts Cu's and Ag's filled d levels too high, so such a compound's gap is typically 0.6 to 1.1 eV too narrow, and can close."], "caution": "Some of these results are doubtful; see the notes after them.", "values": {"host_band_gap_eV": 3.75, "stable_charges": [2, 1, 0, -1, -2], "transition_levels": [{"charges": "+2/+1", "above_valence_band_eV": 2.33, "below_conduction_band_eV": 1.42}, {"charges": "+1/0", "above_valence_band_eV": 3.16, "below_conduction_band_eV": 0.59}, {"charges": "0/-1", "above_valence_band_eV": 3.17, "below_conduction_band_eV": 0.58}, {"charges": "-1/-2", "above_valence_band_eV": 3.26, "below_conduction_band_eV": 0.48}]}, "structure": {"origin_choice": 2, "cell": {"a": 4.092, "c": 9.071}, "sites": [["Ba", "2c", 0.25, 0.25, 0.3209], ["Cu", "2a", 0.75, 0.25, 0], ["S", "2c", 0.25, 0.25, 0.8568], ["F", "2b", 0.75, 0.25, 0.5]], "relaxed_in": "r²SCAN", "starting_structure": "a calculated one from the Materials Project"}, "ground_state": {"method": "r²SCAN", "program": "our DFT code", "energy_above_hull_meV_per_atom": 0, "magnetic_order": "none"}, "notes_on_the_results": {"notes": ["VASP then ran DD-RSH-CAM on seven of the defect's structures and on the perfect cell, with the atoms held. Those are the states that were stable in r²SCAN or might become so, and the hybrid hasn't tested any other charge. The valence-band top is the perfect cell's highest level, moved by r²SCAN's step from its k-point to the true top, and the gap of 3.7 eV is DD-RSH-CAM's by our DFT code. DD-RSH-CAM's share of exact exchange falls from 100% at short range to 20% at long range, which is the inverse of the crystal's electronic permittivity, and is half way between at 0.4 Å. In our tests DD-RSH-CAM gives Cu₂O its measured gap, but makes those of CuCl, CuBr and CuI 0.5 to 0.8 eV too wide.", "As the Fermi level rises through the gap, the defect's charge goes from +2 to +1, then 0, then −1, then −2. (+2/+1) lies 2.33 eV above the valence-band top and 1.42 eV below the conduction-band bottom. (+1/0) lies 3.16 eV above the valence-band top and 0.59 eV below the conduction-band bottom. (0/−1) lies 3.17 eV above the valence-band top and 0.58 eV below the conduction-band bottom. (−1/−2) lies 3.26 eV above the valence-band top and 0.48 eV below the conduction-band bottom.", "Counting from the valence-band top, the study from r²SCAN's energies, in HSE06's gap of 2.8 eV, has (+2/+1) at 1.67 eV; (+1/0) at 1.90 eV; (0/−2) at 2.36 eV. That puts (+2/+1) 1.10 eV, (+1/0) 0.86 eV and (0/−2) 0.41 eV below HSE06's conduction-band bottom.", "At a charge of +2, it has 4 S at 2.60 Å and 4 Cu at 3.08 Å, where Cu had 4 S at 2.42 Å and 4 Cu at 2.89 Å. At a charge of +1, with one unpaired electron and 76% of the atoms' spin on one Pm, it has 4 S at 2.64 Å and 4 Cu at 3.10 Å, where Cu had 4 S at 2.42 Å and 4 Cu at 2.89 Å. At a charge of 0, it has 4 S at 2.64 to 2.71 Å and 5 Cu at 2.85 to 3.21 Å, where Cu had 4 S at 2.42 Å and 4 Cu at 2.89 Å, and lies 0.3 Å off the site, and one Cu atom has moved 0.9 Å towards the defect's site. At a charge of −1, with one unpaired electron and 37% of the atoms' spin on one Pm, it has 4 S at 2.70 to 2.76 Å and 6 Cu at 2.89 to 3.23 Å, where Cu had 4 S at 2.42 Å and 4 Cu at 2.89 Å, and lies 0.3 Å off the site, and 2 Cu atoms have moved 0.9 to 1.0 Å towards the defect's site. At a charge of −2, it has 4 S at 2.72 to 2.81 Å and 6 Cu at 2.79 to 3.25 Å, where Cu had 4 S at 2.42 Å and 4 Cu at 2.89 Å, and lies 0.4 Å off the site, and 2 Cu atoms have moved 1.0 Å towards the defect's site.", "At a charge of +2, DD-RSH-CAM leaves a force of 1.0 eV/Å, net of any in the perfect cell, on an atom, so that state might gain up to some tenths of an eV by relaxing.", "The charges 0 and −1 are stable by 0.04 eV at most, which is within this method's error, so they may not all be stable."]}, "run_times": {"this_property": ["Our DFT code, r²SCAN DFPT permittivity and Born charges with their ground state (8 atoms, 100 k-points, further k-points of its own for the field's response): 39 s on 4 vCPUs (AMD EPYC).", "Our DFT code, RPA@r²SCAN dielectric matrix at one q-point with its ground state (8 atoms, 4 k-points, 634 empty bands, 150 eV screening cutoff): 11 s on 16 vCPUs (Intel Xeon).", "Our DFT code, DD-RSH-CAM single point (8 atoms, 64 k-points): 23 s on 16 vCPUs (AMD EPYC).", "Our DFT code, r²SCAN single point (8 atoms, 64 k-points): 16 s on 4 vCPUs (AMD EPYC 7R43).", "Our DFT code, HSE06 single point (8 atoms, 64 k-points): 10 s on 16 vCPUs (AMD EPYC).", "Our DFT code, r²SCAN single point with band energies (8 atoms, 128 k-points, bands at 4 k-points): 4 s on 4 vCPUs (AMD EPYC 9R45).", "Our DFT code, r²SCAN DFPT Γ-point phonons, permittivity and Born charges with their ground state (8 atoms, 100 k-points, further k-points of its own for the field's response): 63 s on 4 vCPUs (Intel Xeon 6975P-C).", "pydefect, finite-size charge corrections, 39 runs: 2 to 3 s each on 4 vCPUs (AMD EPYC), summing to 94 s.", "Its runs, timed or not, include those on the perfect crystal, and the semilocal search for the defect's structures."]}}